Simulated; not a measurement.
{"formula": "La3Y3MgS8", "space_group": "R-3m", "property": "relaxed structure and formation energy", "method": {"name": "r²SCAN", "program": "dft", "known_error": "On compounds other than oxides and halides in our tests, it missed measured formation enthalpies by 0.06 eV per atom and volumes by 1.6% on average. Its competing phases and elements may have used any of our builds. Put on one zero, their energies agreed within 0.13 meV per atom in nine of ten, but about one magnetic run in fifty ended in another state."}, "notes": ["A learned potential took the relaxation's first steps, and DFT finished it. No distortion of lower symmetry was looked for, except any that an order of spins or orbitals brings, so the crystal may be unstable against one.", "The hull is built from a list of measured and predicted phases of these elements, in the same method. Most of those were relaxed by a learned potential and then loosely by DFT, which in a few left the potential's cell as it was.", "In our tests the cohesive energies of 22 transition metals missed by 0.4 eV per atom on average, and a compound carries its elements' errors in proportion.", "The states at the Fermi level are averaged over about 0.1 eV.", "A label such as S1 counts that element's sites, in the structure's order.", "Our list of phases has no other structure of this formula, so none was compared."], "values": {"formation_energy_eV_per_atom": -2.298, "energy_above_hull_meV_per_atom": 26, "cohesive_energy_eV_per_atom": 5.6, "band_gap_eV": 0.0, "states_at_fermi_level_per_eV_per_atom": 0.27, "unenhanced_sommerfeld_coefficient_mJ_per_K2_per_mol_of_atoms": 0.64, "density_g_per_cm3": 4.41, "volume_Å3_per_atom": 24.2, "magnetic_order": "none", "dimensions_of_bonding": 3, "is_polar": false, "nearest_neighbours_Å": {"Mg–S": 2.68, "Y–S": 2.75, "La–S": 2.91}, "neighbours": {"La": "6 S at 2.91 Å [LaS₆ octahedron, angles 83 to 97°]", "Y": "6 S (2 at 2.75 and 4 at 2.76 Å) [YS₆ octahedron, angles 85 to 95°]", "Mg": "6 S at 2.68 Å [MgS₆ octahedron]", "S1": "3 Y at 2.75 Å and 3 La at 2.91 Å", "S2": "1 Mg at 2.68 Å, 2 Y at 2.76 Å and 2 La at 2.91 Å"}, "shortest_distances_of_other_pairs_Å": {"La–La": 3.96, "Y–Y": 3.96, "Y–Mg": 3.96}, "lowest_mixture_of_other_formulas": [{"formula": "Y5S6", "space_group": "C2/m", "share_of_atoms": 0.355, "formation_energy_eV_per_atom": -2.368, "structure_is_from": "Alexandria"}, {"formula": "LaS", "space_group": "Fm-3m", "share_of_atoms": 0.314, "formation_energy_eV_per_atom": -2.435, "structure_is_from": "the Materials Project"}, {"formula": "La10Y9S27", "space_group": "C2/m", "share_of_atoms": 0.198, "formation_energy_eV_per_atom": -2.5, "structure_is_by_analogy": true}, {"formula": "MgS", "space_group": "Fm-3m", "share_of_atoms": 0.133, "formation_energy_eV_per_atom": -1.677, "structure_is_from": "the Materials Project"}], "energy_above_that_mixture_meV_per_atom": 26}, "structure": {"cell": {"a": 7.928, "c": 20.005}, "sites": [["La", "9d", 0.5, 0, 0.5], ["Y", "9e", 0.5, 0, 0], ["Mg", "3a", 0, 0, 0], ["S", "6c", 0, 0, 0.2567], ["S", "18h", 0.1618, 0.8382, 0.0747]], "relaxed_in": "r²SCAN", "before_relaxation": {"source": "a calculated one from the Alexandria database", "space_group": "R-3m", "cell": {"a": 7.939, "c": 19.984}, "sites": [["La", "9d", 0.5, 0, 0.5], ["Y", "9e", 0.5, 0, 0], ["Mg", "3a", 0, 0, 0], ["S", "6c", 0, 0, 0.2561], ["S", "18h", 0.1618, 0.8382, 0.0752]]}}, "notes_on_the_results": {"notes": ["Through its 6 S, La shares edges with 4 La, 4 Y and 2 Mg, and corners with 6 Y. Through its 6 S, Y shares edges with 4 La, 4 Y and 2 Mg, and corners with 6 La. Through its 6 S, Mg shares edges with 6 La and 6 Y.", "The formation energy is relative to double hcp La, hcp Y (ferromagnetic in r²SCAN, unlike the real metal; the moments lower that metal by about 40 meV per Y atom), hcp Mg and orthorhombic S₈.", "No lower state came from starting with parallel or opposed spins."]}, "run_times": {"relaxation_and_ground_state": ["The learned potential PET-MAD, first guess at the structure, which DFT may not use (15 atoms): 13 s on 4 vCPUs (AMD EPYC).", "r²SCAN single point, 6 runs (15 atoms): from 12 s (98 k-points, light settings) to 21 s (98 k-points, spin-polarised, light settings) on 4 vCPUs (AMD EPYC), summing to 96 s.", "r²SCAN single point, 6 runs: from 8 s (15 atoms, 320 k-points) to 48 s (30 atoms, 64 k-points, spin-polarised, light settings) on 16 vCPUs (AMD EPYC), summing to 2.6 min.", "r²SCAN relaxation (15 atoms, 5×5×5 k-mesh, 5 steps): 11 s on 16 vCPUs (AMD EPYC).", "r²SCAN single point with band energies (15 atoms, 5×5×5 k-mesh, bands at 90 k-points): 14 s on 16 vCPUs (AMD EPYC).", "Together these used 55 vCPU-minutes."]}}